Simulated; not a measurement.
{"formula": "Cu2In2SeS3", "space_group": "C2", "property": "point defect", "of": {"defect": "F on S's site", "site": ["S", "4c", 0.25, 0.7368, 0.7243]}, "method": {"name": "r²SCAN supercell at one k-point, searched from several starting structures in PBEsol, corrected for its size, and set against HSE06's band edges", "program": "VASP 6.6.1, with our DFT code for the band edges and the permittivity, and pydefect 0.10.1 for the correction", "known_error": "Twenty donors' levels were 0.15 eV from measured ones on average, but the seven deeper than 0.1 eV were 0.4 off and the worst 1.4; formation energies were 0.5 eV off for Schottky and Frenkel pairs, nearly all in halides, and a like calculation of neutral oxygen vacancies was 0.8 eV off."}, "notes": ["F₂ is taken as no richer than at 1000 K and 1 bar, and all else is at 0 K.", "The remaining notes are on the crystal's structure and ground state.", "r²SCAN puts Cu's and Ag's filled d levels too high, so such a compound's gap is typically 0.6 to 1.1 eV too narrow, and can close."], "caution": "Some of these results are doubtful; see the notes after them.", "structure": {"cell": {"a": 12.565, "b": 5.593, "c": 5.586, "beta": 116.28}, "sites": [["Cu", "4c", 0.1324, 0, 0.3984], ["In", "4c", 0.1263, 0.4805, 0.8717], ["Se", "2a", 0, 0.7727, 0], ["S", "2b", 0, 0.2086, 0.5], ["S", "4c", 0.25, 0.7368, 0.7243]], "relaxed_in": "r²SCAN", "starting_structure": "a calculated one from the Open Quantum Materials Database"}, "values": {"host_band_gap_eV": 1.09, "stable_charges": [1, -1], "further_charges_may_be_stable": true, "transition_levels": [{"charges": "+1/-1", "above_valence_band_eV": 0.98, "below_conduction_band_eV": 0.1}], "formation_energy_with_fermi_level_at_valence_band_top_eV": {"+1": 0.39, "-1": 2.35}, "formation_energy_with_fermi_level_in_mid_gap_eV": 0.93, "growth_for_these_energies": {"favours_the_defect": "most", "chemical_potentials_from_elements_at_0_K_eV": {"F": -3.58, "S": -1.04}, "in_equilibrium_with": ["elemental Cu", "solid InF₃ from the Materials Project", "solid InSe from the Materials Project"]}}, "ground_state": {"method": "r²SCAN", "program": "our DFT code", "energy_above_hull_meV_per_atom": 3, "magnetic_order": "none"}, "notes_on_the_results": {"notes": ["Charges from +1 to −1 were calculated, in a supercell of 48 atoms whose images lie 10.5 Å apart. There, at one mean-value k-point, away from Γ, VASP relaxed ten defect structures with PBEsol, and then, with r²SCAN, the best at each charge that the defect held. A relaxation stops, often at its first step in the second functional, once it is predicted to gain under 4 meV more in the first or 8 meV in the second, and that gain is counted. One that runs out of steps may have up to 50 meV left. The size correction (after Kumagai and Oba) uses a static permittivity of 11.1 to 11.9 by axis, from our DFT code's perturbation theory with r²SCAN. That functional gives this crystal a direct gap of only 0.29 eV, so the permittivity is a rough one, from a coarse k-mesh that avoids the points of high symmetry. Of two sites it is on the one that is lowest at a charge of +1, by 0.00 eV in PBEsol. Its other charges were started only there, and on another site its levels may differ.", "Aligned by the mean electrostatic potential, HSE06's valence-band top lies 0.66 eV below r²SCAN's, and its conduction-band bottom 0.12 eV above r²SCAN's, whose gap is 0.30 eV with the supercell's settings. Unless it is said below, a deep level stays put while those edges move, so its depth changes by that edge's shift.", "The level (+1/−1) takes more than one electron at once, but there the charge 0 lies 0.09 eV higher by a hydrogen-like estimate, so near that a negative U isn't shown.", "At a charge of +1, it has 2 In at 2.16 Å, where S had 2 Cu at 2.30 Å and 2 In at 2.50 Å (of which 2 Cu are now 3.47 Å away), and lies 0.8 Å off the site. At a charge of −1, it has 2 Cu at 2.23 to 2.28 Å and 1 In at 2.26 Å, where S had 2 Cu at 2.30 Å and 2 In at 2.50 Å (of which 1 In is now 3.07 Å away), and lies 0.9 Å off the site.", "These energies put the crystal 3 meV per atom above its competing phases of other formulas, which is within the functional's error, so it is taken as level with them, which narrows the chemical potentials' range or fixes them.", "The level (+1/−1) lies so near the conduction-band bottom that the charge −1 may not be stable. Only the nearest neighbours are listed, so longer bonds may be left out."]}, "run_times": {"this_property": ["Our DFT code, r²SCAN single point (8 atoms, 48 k-points): 8 s on 4 vCPUs (AMD EPYC).", "Our DFT code, HSE06 single point (8 atoms, 100 k-points): 77 s on 16 vCPUs (AMD EPYC).", "Our DFT code, r²SCAN single point with band energies (8 atoms, 135 k-points, bands at 4 k-points): 17 s on 4 vCPUs (AMD EPYC).", "Our DFT code, r²SCAN DFPT permittivity and Born charges with their ground state (8 atoms, 48 k-points): 1.9 min on 16 vCPUs (AMD EPYC).", "Our DFT code, r²SCAN DFPT Γ-point phonons with their ground state (8 atoms, 48 k-points): 12 min on 16 vCPUs (AMD EPYC).", "pydefect, finite-size charge corrections, 9 runs: 1 to 2 s each on 4 vCPUs (AMD EPYC), summing to 16 s.", "Its runs, timed or not, include those on the perfect crystal, and any on an element, but not those behind its hull of competing phases."]}}